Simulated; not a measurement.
{"formula": "PdRhTe3", "space_group": "Cmc2_1", "property": "optical response and colour of a metal", "method": {"name": "r²SCAN", "program": "dft", "known_error": "In our tests on 21 metals, its reflectance near 633 nm missed the measured one by 4 percentage points in the median, but by 19 to 28 in copper, TiN and AuAl₂, and in an earlier test by 38 in VN."}, "notes": ["The spectrum is that of independent particles, without local fields or spin–orbit coupling. The free electrons' damping isn't calculated, but taken as 0.1 eV. The transitions between bands are smeared by 0.1 eV, and their lifetimes, which would smooth peaks and dips, are left out.", "A reflectance is a flat surface's at normal incidence, and the colour is that of its mirror reflection in daylight. They and ε are means over polarisations. The film is free-standing and has that mean ε, and the sunlight is AM1.5G. The sphere is far smaller than the wavelength, and a value for a range is a mean over photon energy.", "The lowest plasmon is taken as the first energy at which ε₁ rises through zero with an ε₂ under 2, or under 5 if that zero is sharp. The strongest peak of energy loss can lie far higher. Over 8 eV ε₁ often grazes zero, so the plasmon can be many eV wide, and another zero could have counted. Its energy hasn't been tested against measurement."], "values": {"unscreened_plasma_energy_of_free_electrons_eV": 3.44, "least_unscreened_plasma_energy_over_polarisations_eV": 3.22, "polarisation_of_plasmon_and_onset": "along c", "lowest_plasmon_eV": 17.94, "interband_onset_eV": null, "reflectance_percent": {"450 nm": 50, "550 nm": 50, "633 nm": 48, "650 nm": 48}, "permittivity_at_633_nm": {"ε1": 3.9, "ε2": 18}, "interband_ε2": {"0.5 eV": 46, "0.75 eV": 32, "1 eV": 29, "1.25 eV": 26, "1.5 eV": 20, "2 eV": 18, "3 eV": 14, "5 eV": 5.6}, "colour_CIELAB": {"L*": 76, "a*": -2, "b*": 0, "C*": 2}, "sunlight_absorbed_by_an_opaque_piece_percent": 46, "daylight_through_a_10_nm_film_percent": 25, "width_of_hyperbolic_range_eV": 0.0, "absorption_of_a_small_sphere_in_water_um2_per_um3": {"400 to 700 nm": 15, "700 to 1350 nm": 6.1}, "mean_interband_ε2_from_800_to_2500_nm": 29}, "structure": {"cell": {"a": 4.043, "b": 21.005, "c": 5.499}, "sites": [["Pd", "4a", 0, 0.0191, 0], ["Rh", "4a", 0, 0.3255, 0.0111], ["Te", "4a", 0, 0.1302, 0.2398], ["Te", "4a", 0, 0.2121, 0.7989], ["Te", "4a", 0, 0.4443, 0.1981]], "relaxed_in": "r²SCAN", "starting_structure": "a calculated one from the Alexandria database"}, "ground_state": {"method": "r²SCAN", "program": "dft", "energy_above_hull_meV_per_atom": 25, "magnetic_order": "none"}, "notes_on_the_results": {"notes": ["The free electrons' plasma energy is 3.44 eV (3.2 along a, 3.2 along b and 3.8 along c). The plasmon is given for light polarised along c, where the crystal conducts best. That polarisation's ε₁ first rises through zero at 1.50 eV, but with an ε₂ of 18 that is too damped to count as a plasmon. The lowest zero that is sharp, or has little loss, is the plasmon at 17.94 eV.", "For light polarised along c, the ε₂ of the transitions between bands is already over 1 at 0.3 eV, the lowest energy that is looked at, so no onset is given. A clear window, in which it stays under 1 just above the plasmon, is looked for only where the plasmon lies under 5 eV.", "At 633 nm, depending on the polarisation, it reflects 44% along a, 52% along b and 49% along c, a contrast of 8 points.", "The absorption of a small sphere of it in water has no strong, clear peak between 0.5 and 5 eV, but rises to 80 μm² per μm³ by 5 eV. The sphere's plasmon needs ε₁ near −3.5 and a small ε₂.", "From 4.83 eV to 6.39 eV, ε₁ is negative for one polarisation and positive for another, and that is the widest of several such stretches. But to count as hyperbolic it has to be larger in size than ε₂ in both, and no such range is 0.05 eV wide. Within that stretch it comes nearest at 5.48 eV, where ε is 1.3 + 6.2i along a, −0.21 + 4.8i along b and −1.4 + 5.1i along c."]}, "run_times": {"this_property": ["r²SCAN single point with independent-particle optics (10 atoms, 336 k-points, 168-point k-mesh for the optics, 170 bands, k·p interpolation between the k-points): 3.1 min on 4 vCPUs (AMD EPYC)."]}}